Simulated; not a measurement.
{"formula": "Ru4GaAl3", "space_group": "Pmmm", "property": "electric field gradients and quadrupole couplings", "method": {"name": "r²SCAN", "program": "dft", "known_error": "In our tests on 74 crystals, 83 quadrupole couplings of various elements lay typically 10% from the measured ones, and within 25% four times in five, though small ones can be far off."}, "notes": ["The gradients are for atoms at rest. Vzz is the tensor's principal value of largest size. A coupling is the size of eQVzz/h, for the isotope's tabulated quadrupole moment Q (Stone, IAEA, INDC(NDS)-0833, 2021). A site's number counts its element's sites in the structure's order."], "caution": "Some of these results are doubtful; see the notes after them.", "structure": {"cell": {"a": 2.986, "b": 4.221, "c": 8.446}, "sites": [["Ru", "1a", 0, 0, 0], ["Ru", "1c", 0, 0, 0.5], ["Ru", "2r", 0, 0.5, 0.2493], ["Ga", "1f", 0.5, 0.5, 0], ["Al", "1h", 0.5, 0.5, 0.5], ["Al", "2s", 0.5, 0, 0.2525]], "relaxed_in": "r²SCAN", "starting_structure": "a calculated one from the Alexandria database"}, "values": {"sites": {"Ru1": {"Vzz_1e21_V_per_m2": -1.5, "asymmetry": 0.6, "isotope": "101Ru", "quadrupole_coupling_size_MHz": 16.7, "highest_NQR_line_MHz": 4.73}, "Ru2": {"Vzz_1e21_V_per_m2": null}, "Ru3": {"Vzz_1e21_V_per_m2": -0.79, "asymmetry": 0.79, "isotope": "101Ru", "quadrupole_coupling_size_MHz": 8.79, "highest_NQR_line_MHz": 2.41}, "Ga": {"Vzz_1e21_V_per_m2": 0.87, "asymmetry": 0.3, "isotope": "69Ga", "quadrupole_coupling_size_MHz": 3.58, "highest_NQR_line_MHz": 1.82}, "Al1": {"Vzz_1e21_V_per_m2": -0.08, "asymmetry": 0.63, "Vzz_axis": "along c", "isotope": "27Al", "quadrupole_coupling_size_MHz": 0.274, "highest_NQR_line_MHz": 0.077}, "Al2": {"Vzz_1e21_V_per_m2": -0.19, "asymmetry": 0.11, "Vzz_axis": "along a", "isotope": "27Al", "quadrupole_coupling_size_MHz": 0.659, "highest_NQR_line_MHz": 0.197}}}, "ground_state": {"method": "r²SCAN", "program": "dft", "energy_above_hull_meV_per_atom": 1, "magnetic_order": "none"}, "notes_on_the_results": {"notes": ["In 10²¹ V/m², Vzz comes out as +0.45 (asymmetry 0.55) at Ru2. That isn't given as a value, since it changes much with the k-points.", "By Löwdin's projections, Al1's p orbital along the axis of Vzz holds 0.72 electrons, and the two across it 0.71 each on average; Al2's p orbital along the axis of Vzz holds 0.71 electrons, and the two across it 0.69 each on average. These counts move charge from anions to cations, so they compare only between sites with like neighbours, and to about 0.03 electron. In our tests an imbalance of under 0.2 electron followed the gradient poorly.", "At Ru1, Ru3 and Ga, a coarser mesh of k-points may change the gradient by up to a quarter, or by 0.04 × 10²¹ V/m² where it is small."]}, "run_times": {"this_property": ["r²SCAN single point with electric field gradients, 2 runs (8 atoms): 10 s (1,728 k-points) and 23 s (3,640 k-points) on 16 vCPUs (AMD EPYC).", "r²SCAN single point (8 atoms, 840 k-points): 26 s on 4 vCPUs (AMD EPYC).", "Together these used 11 vCPU-minutes."]}}